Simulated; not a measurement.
{"formula": "TiS5", "space_group": "Cmcm", "property": "phonon spectrum", "method": {"name": "harmonic phonons by finite displacements in r²SCAN+rVV10", "program": "Our DFT code for the forces and phonopy 4.13 for the interpolation, with our own scripts for the force constants and sums", "known_error": "In our tests of r²SCAN, 11 of 136 crystals with a measured structure had an imaginary mode, and in 7 crystals whose lowest mode was at 20i to 73i cm⁻¹, VASP's lay within 9 cm⁻¹ of it."}, "notes": ["The force constants are from frozen waves at 6 distinct wavevectors, on a superlattice that is at least 6 Å across.", "The electrons are smeared by 0.15 eV, which weakens any anomaly that comes from the Fermi surface.", "The zone's boundary is listed only where a wave doubles the cell.", "The dispersion's lines are in the reciprocal axes of the conventional cell, and run from Γ up to the wave that doubles the primitive cell. A point with * is interpolated, which is least sure for the lowest branches, and can make a real mode imaginary. On a superlattice under 10 Å across, a low mode with * can be off by half or more, as one was in our test of HfVGe.", "A negative frequency is an imaginary one.", "Wavevectors q are in the reciprocal axes of the conventional cell. After ≡ comes the shortest equivalent one."], "caution": "Some of these results are doubtful; see the notes after them.", "structure": {"cell": {"a": 3.345, "b": 12.825, "c": 11.354}, "sites": [["Ti", "4c", 0, 0.1802, 0.25], ["S", "4c", 0, 0.8197, 0.25], ["S", "8f", 0, 0.2794, 0.0581], ["S", "8f", 0, 0.436, 0.6595]], "relaxed_in": "r²SCAN+rVV10", "starting_structure": "a calculated one from the Open Quantum Materials Database"}, "values": {"has_imaginary_modes": null, "highest_frequency_cm-1": 557, "optical_frequencies_at_gamma_cm-1": null, "frequencies_at_zone_boundary_cm-1": null, "dispersion_cm-1": null, "density_of_states": null, "mean_frequency_cm-1": null, "zero_point_energy_meV_per_atom": null, "vibrational_entropy_J_per_K_mol_atoms": null, "isochoric_heat_capacity_J_per_K_mol_atoms": null}, "ground_state": {"method": "r²SCAN+rVV10", "program": "our DFT code", "energy_above_hull_meV_per_atom": 103, "magnetic_order": "none"}, "notes_on_the_results": {"notes": ["The imaginary modes weren't calculated again with more k-points, although too few can make one where the bands are steep.", "It isn't settled whether any mode is imaginary. The lowest calculated mode is 179i cm⁻¹ at Γ. It has 100% of its kinetic energy on S, and moves the atoms mostly along a. S moves furthest.", "This metal's bands cross so steeply that the k-mesh of its ground state shows a gap. In our test on such a metal, KMo₃Se₃, a strongly imaginary mode vanished with three times the k-points along its chains, so only the highest frequency counts as a value.", "The sums over the modes don't count as values, since they need every mode to be real, which is in doubt. With every imaginary mode, which is 1.6% of all, taken as a real one of the same size, the sums over the zone give a mean frequency of 243 cm⁻¹, a zero-point energy of 45.2 meV per atom, and at 298 K an entropy of 26.3 and a heat capacity of 21.9 J/(K·mol of atoms). The lowest gap in the spectrum runs from 418 to 538 cm⁻¹.", "It's calculated as a metal, without LO–TO splitting, so if the real crystal has a gap, the top of each band of modes may be too low.", "The remaining notes are on the crystal's structure and ground state.", "The ground state's bands, in r²SCAN+rVV10, touch or overlap only slightly, and that functional can close a real gap."]}, "run_times": {"this_property": ["Our DFT code, r²SCAN+rVV10 single point, 50 runs: from 16 s (12 atoms, 256 k-points) to 51 s (24 atoms, 128 k-points) on 16 vCPUs (AMD EPYC), summing to 28 min.", "phonopy, phonon spectrum and thermal properties from given force constants (12 atoms): 2 s on 4 vCPUs (AMD EPYC).", "phonopy, phonon density of states from given force constants (12 atoms): 2 s on 4 vCPUs (AMD EPYC).", "phonopy, phonon dispersion from given force constants (12 atoms): 2 s on 4 vCPUs (AMD EPYC).", "Together these used 7.5 vCPU-hours."]}}